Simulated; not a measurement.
{"formula": "Ag2GeS3", "space_group": "Cmc2_1", "property": "point defect", "of": {"defect": "V on Ge's site"}, "method": {"name": "r²SCAN supercell at one k-point, searched from several starting structures in PBEsol, corrected for its size, and set against HSE06's band edges", "program": "VASP 6.6.1, with our DFT code for the band edges and the permittivity, and pydefect 0.10.1 for the correction", "known_error": "Twenty-nine levels of Ti to Cu, nearly all in tetrahedral semiconductors, were 0.2 eV from measured ones on average, but both in gaps of over 3.5 eV were 0.8 too high; formation energies were 0.5 eV off for Schottky and Frenkel pairs, nearly all in halides, and a like calculation of neutral oxygen vacancies was 0.8 eV off."}, "notes": ["Charges from +1 to −1 were calculated, in a supercell of 48 atoms whose images lie 9.5 Å apart. There, at one mean-value k-point, away from Γ, VASP relaxed 13 defect structures with PBEsol, and then, with r²SCAN, the best at each charge that the defect held. A relaxation stops, often at its first step in the second functional, once it is predicted to gain under 4 meV more in the first or 8 meV in the second, and that gain is counted. One that runs out of steps may have up to 50 meV left. The size correction (after Kumagai and Oba) uses a static permittivity of 9.7 to 11.6 by axis.", "Where V has a partly filled d or f shell, its levels are less sure, since r²SCAN misplaces such a shell.", "The remaining notes are on the crystal's structure and ground state.", "r²SCAN puts Cu's and Ag's filled d levels too high, so such a compound's gap is typically 0.6 to 1.1 eV too narrow, and can close."], "caution": "Some of these results are doubtful; see the notes after them.", "structure": {"cell": {"a": 11.814, "b": 7.04, "c": 6.451}, "sites": [["Ag", "8b", 0.1549, 0.1475, 0], ["Ge", "4a", 0, 0.3407, 0.4713], ["S", "4a", 0, 0.3592, 0.8348], ["S", "8b", 0.1565, 0.1956, 0.3889]], "relaxed_in": "r²SCAN", "starting_structure": "a calculated one from the Materials Project"}, "values": {"host_band_gap_eV": 1.64, "stable_charges": [1, 0, -1], "transition_levels": [{"charges": "+1/0", "above_valence_band_eV": 0.5, "below_conduction_band_eV": 1.14}, {"charges": "0/-1", "above_valence_band_eV": 1.36, "below_conduction_band_eV": 0.27}], "formation_energy_with_fermi_level_at_valence_band_top_eV": {"+1": -0.16, "0": 0.34, "-1": 1.71}, "formation_energy_with_fermi_level_in_mid_gap_eV": 0.34, "growth_for_these_energies": {"favours_the_defect": "most", "chemical_potentials_from_elements_at_0_K_eV": {"V": -3.01, "Ge": -1.07}, "in_equilibrium_with": ["solid Ag₁₀Ge₃S₁₁ (structure by analogy)", "solid VS₄ from the Materials Project", "solid V₅S₈ from the Materials Project"]}, "unpaired_electrons": {"+1": 0, "0": 1, "-1": 2}, "capture_of_a_carrier": {"charge_before": 1, "captures": "electron", "zero_phonon_line_eV": 1.14, "relaxation_energy_eV": 0.22, "mean_phonon_energy_meV": 29, "huang_rhys_factor": 7.5, "classical_barrier_to_nonradiative_capture_eV": 0.97, "emission_peak_if_radiative_eV": 0.92, "emission_width_at_300_K_eV": 0.26}}, "ground_state": {"method": "r²SCAN", "program": "our DFT code", "energy_above_hull_meV_per_atom": 5, "magnetic_order": "none"}, "notes_on_the_results": {"notes": ["Aligned by the mean electrostatic potential, HSE06's valence-band top lies 0.50 eV below r²SCAN's, and its conduction-band bottom 0.21 eV above r²SCAN's, whose gap is 0.93 eV with the supercell's settings. Unless it is said below, a deep level stays put while those edges move, so its depth changes by that edge's shift.", "At a charge of +1, it has 4 S at 2.14 to 2.29 Å, where Ge had 4 S at 2.18 to 2.35 Å. At a charge of 0, with one unpaired electron and 78% of the atoms' spin on one V, it has 4 S at 2.17 to 2.33 Å, where Ge had 4 S at 2.18 to 2.35 Å. At a charge of −1, with two unpaired electrons and 89% of the atoms' spin on one V, it has 4 S at 2.25 to 2.37 Å, where Ge had 4 S at 2.18 to 2.35 Å.", "At a charge of +1 the defect can capture an electron from the conduction-band bottom, which frees 1.14 eV. The atoms then move, by 2.8 amu^½ Å in mass-weighted distance, and give 0.22 eV to phonons, so the emission peaks at 0.92 eV. Of that relaxation, 0.07 eV is the correction for the cell's size, mostly for the ions' polarisation beyond it. The motion and its forces are only those within the cell. By the forces that set off that motion, the phonons' mean energy is 29 meV, and so the Huang–Rhys factor is 7.5. That makes the band 0.19 eV wide at half its height in the cold, and 0.26 eV at 300 K. The two states' parabolas cross 0.97 eV up, which is the classical barrier to capture without light. Any error in HSE06's gap passes into these energies. Stiff modes rule the phonons' mean energy, so the Huang–Rhys factor is a lower bound. This isn't the light of a transition within V's own d or f shells, which wasn't calculated. In our tests in GaN, this method's emission peaks were 0.15 to 0.9 eV too low.", "With the Fermi level less than 0.16 eV above the valence-band top its energy is below zero, so it would form until it had pushed the Fermi level back.", "The level (+1/0) lies inside r²SCAN's own valence band, and would leave the gap if it moved with that edge to HSE06's. Only the nearest neighbours are listed, so longer bonds may be left out.", "The remaining notes are on the crystal's structure and ground state.", "The crystal lies 5 meV per atom above another structure of this formula, one from our own calculations in space group Cc."]}, "run_times": {"this_property": ["Our DFT code, r²SCAN single point (12 atoms, 36 k-points): 9 s on 4 vCPUs (AMD EPYC).", "Our DFT code, HSE06 single point with band energies (12 atoms, 64 k-points, bands at 1 k-point): 72 s on 16 vCPUs (AMD EPYC).", "Our DFT code, r²SCAN single point with band energies (12 atoms, 105 k-points, bands at 4 k-points): 18 s on 4 vCPUs (AMD EPYC).", "Our DFT code, r²SCAN DFPT Γ-point phonons, permittivity and Born charges with their ground state (12 atoms, 96 k-points, further k-points of its own for the field's response): 1.7 min on 16 vCPUs (AMD EPYC).", "pydefect, finite-size charge corrections, 13 runs: 2 to 3 s each on 4 vCPUs (Intel Xeon), summing to 27 s.", "Its runs, timed or not, include those on the perfect crystal, and any on an element, but not those behind its hull of competing phases."]}}